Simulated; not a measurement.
{"formula": "La2NiZn5", "space_group": "Cmcm", "property": "optical response and colour of a metal", "method": {"name": "r²SCAN", "program": "dft", "known_error": "In our tests on 21 metals, its reflectance near 633 nm missed the measured one by 4 percentage points in the median, but by 19 to 28 in copper, TiN and AuAl₂, and in an earlier test by 38 in VN."}, "notes": ["The spectrum is that of independent particles, without local fields or spin–orbit coupling. The free electrons' damping isn't calculated, but taken as 0.1 eV. The transitions between bands are smeared by 0.1 eV, and their lifetimes, which would smooth peaks and dips, are left out.", "A reflectance is a flat surface's at normal incidence, and the colour is that of its mirror reflection in daylight. They and ε are means over polarisations. The film is free-standing and has that mean ε, and the sunlight is AM1.5G. The sphere is far smaller than the wavelength, and a value for a range is a mean over photon energy.", "r²SCAN misplaces the f levels of La, so the transitions from or to them are unreliable.", "The lowest plasmon is taken as the first energy at which ε₁ rises through zero with an ε₂ under 2, or under 5 if that zero is sharp. The strongest peak of energy loss can lie far higher. Over 8 eV ε₁ often grazes zero, so the plasmon can be many eV wide, and another zero could have counted. Its energy hasn't been tested against measurement."], "values": {"unscreened_plasma_energy_of_free_electrons_eV": 3.11, "least_unscreened_plasma_energy_over_polarisations_eV": 2.53, "polarisation_of_plasmon_and_onset": "along a", "lowest_plasmon_eV": 12.52, "interband_onset_eV": null, "reflectance_percent": {"450 nm": 57, "550 nm": 60, "633 nm": 62, "650 nm": 63}, "permittivity_at_633_nm": {"ε1": -8.2, "ε2": 17}, "interband_ε2": {"0.5 eV": 106, "0.75 eV": 76, "1 eV": 55, "1.25 eV": 38, "1.5 eV": 23, "2 eV": 17, "3 eV": 11, "5 eV": 6.6}, "plasmonic_quality_−ε1/ε2_at_633_nm": 0.48, "colour_CIELAB": {"L*": 82, "a*": 0, "b*": 3, "C*": 3}, "sunlight_absorbed_by_an_opaque_piece_percent": 33, "daylight_through_a_10_nm_film_percent": 26, "width_of_hyperbolic_range_eV": 0.0, "absorption_of_a_small_sphere_in_water_um2_per_um3": {"400 to 700 nm": 18, "700 to 1350 nm": 4.2}, "mean_interband_ε2_from_800_to_2500_nm": 57}, "structure": {"cell": {"a": 4.347, "b": 16.143, "c": 9.005}, "sites": [["La", "4a", 0, 0, 0], ["La", "4c", 0, 0.1911, 0.25], ["Ni", "4c", 0, 0.5595, 0.25], ["Zn", "4c", 0, 0.4063, 0.25], ["Zn", "8f", 0, 0.1878, 0.6115], ["Zn", "8f", 0, 0.3497, 0.5167]], "relaxed_in": "r²SCAN", "starting_structure": "a calculated one from the Alexandria database"}, "ground_state": {"method": "r²SCAN", "program": "dft", "energy_above_hull_meV_per_atom": 74, "magnetic_order": "none"}, "notes_on_the_results": {"notes": ["The free electrons' plasma energy is 3.11 eV (3.8 along a, 2.5 along b and 2.9 along c). The plasmon is given for light polarised along a, where the crystal conducts best. With the transitions between bands, the lowest plasmon lies at 12.52 eV, where that polarisation's ε₁ rises through zero and ε₂, with the free electrons' part, is 0.55.", "For light polarised along a, the ε₂ of the transitions between bands is already over 1 at 0.3 eV, the lowest energy that is looked at, so no onset is given. A clear window, in which it stays under 1 just above the plasmon, is looked for only where the plasmon lies under 5 eV.", "At 633 nm, depending on the polarisation, it reflects 60% along a, 67% along b and 58% along c, a contrast of 9 points.", "The absorption of a small sphere of it in water has no strong, clear peak between 0.5 and 5 eV, but rises to 81 μm² per μm³ by 5 eV. The sphere's plasmon needs ε₁ near −3.5 and a small ε₂.", "From 0.3 eV, the lowest energy that is looked at, to 0.54 eV, ε₁ is negative for one polarisation and positive for another. But to count as hyperbolic it has to be larger in size than ε₂ in both, and no such range is 0.05 eV wide. Within that stretch it comes nearest at 0.34 eV, where ε is −101 + 164i along a, 8.6 + 171i along b and −64 + 209i along c."]}, "run_times": {"this_property": ["r²SCAN single point with independent-particle optics (16 atoms, 240 k-points, 120-point k-mesh for the optics, 251 bands, k·p interpolation between the k-points): 94 s on 16 vCPUs (Intel Xeon)."]}}